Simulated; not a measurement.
{"formula": "Sr6AsN2I3", "space_group": "C2/m", "property": "spin–orbit splittings at the band edges", "method": {"name": "r²SCAN with spin–orbit coupling", "program": "dft", "known_error": "In our tests on 11 semiconductors with no atom heavier than tellurium, r²SCAN's split-off energies were typically 5% under the measured ones (in Carrier and Wei, arXiv:cond-mat/0403409), while its gaps are usually too narrow, and its spin splittings have had only one test against measurement (Sakano et al., arXiv:1205.3005)."}, "notes": ["The bands, and so the gap, were made self-consistent with spin–orbit coupling, with no atom moved.", "The crystal has an inversion, which with time reversal keeps every level twofold, so no band's spins are split.", "Coordinates of k are in the reciprocal axes of the conventional cell.", "The remaining notes are on the crystal's structure and ground state.", "The gap in r²SCAN+rVV10 is typically 20 to 30% too narrow, by our tests."], "values": {"r²SCAN_gap_without_the_coupling_eV": 2.07, "r²SCAN_gap_with_the_coupling_eV": 2.06, "valence_top_at": "zone-boundary point k = (0, 1, 0)", "conduction_bottom_at": "zone-boundary point k = (0.5, 0.5, −0.5)", "valence_spin_splitting_meV": 0, "valence_spin_splitting_coefficient_α_eV_Å": 0, "conduction_spin_splitting_meV": 0, "conduction_spin_splitting_coefficient_α_eV_Å": 0}, "structure": {"cell": {"a": 7.232, "b": 12.523, "c": 8.145, "beta": 107.28}, "sites": [["Sr", "4i", 0.3093, 0, 0.823], ["Sr", "8j", 0.244, 0.1845, 0.179], ["As", "2a", 0, 0, 0], ["N", "4g", 0, 0.3331, 0], ["I", "2d", 0, 0.5, 0.5], ["I", "4h", 0, 0.1604, 0.5]], "relaxed_in": "r²SCAN+rVV10", "starting_structure": "a calculated one from the Alexandria database"}, "ground_state": {"method": "r²SCAN+rVV10", "program": "dft", "energy_above_hull_meV_per_atom": 29, "magnetic_order": "none"}, "notes_on_the_results": {"notes": ["Without the coupling, the valence edge at the zone-boundary point k = (0, 1, 0) has three levels within 163 meV. With it, the second pair of levels there lies 145 meV lower than the first, and the third 208 meV lower. The closest fit to one threefold level has a split-off energy of 84 meV. That doesn't count as a value, since without the coupling another level lies only 181 meV beyond them, and may be among those pairs.", "Without the coupling, the conduction edge isn't a threefold level that lies clear of the other bands, so it gets no split-off energy."]}, "run_times": {"this_property": ["r²SCAN single point, 2 runs (12 atoms): 10 s (24 k-points) and 29 s (5×5×5 k-mesh) on 4 vCPUs (Intel Xeon).", "r²SCAN single point with band energies (12 atoms, 24 k-points, bands at 78 k-points): 12 s on 16 vCPUs (Intel Xeon).", "r²SCAN single point with band energies (12 atoms, 24 k-points, bands at 39 k-points): 22 s on 4 vCPUs (Intel Xeon).", "r²SCAN+SOC single point with band energies (12 atoms, 24 k-points, with a search for the band edges over many further k-points): 24 s on 16 vCPUs (Intel Xeon).", "Together these used 14 vCPU-minutes."]}}